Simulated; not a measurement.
{"formula": "Bi3SbO7", "space_group": "P-1", "property": "lattice thermal conductivity", "of": {"temperature_K": 600}, "method": {"name": "the phonons' Boltzmann equation by relaxation times, with three-phonon and isotope scattering, and wave-like tunnelling between branches, on forces from r²SCAN", "program": "The DFT code and phono3py 4.13, with our own scripts for the force constants", "known_error": "In our tests near 300 K, some in PBEsol, crystals that were too anharmonic for this method or had imaginary modes came out at 0.3 to 4 times the measured value."}, "notes": ["An element's sites are numbered in the order in which the structure lists them.", "Wavevectors q are in the reciprocal axes of the conventional cell.", "The vibrations are calculated without spin–orbit coupling, which can shift them with such heavy atoms.", "The remaining notes are on the crystal's structure and ground state.", "With spin–orbit coupling a gap in r²SCAN is usually too narrow, so it needn't be nearer the real one than the gap without."], "caution": "Some of these results are doubtful; see the notes after them.", "values": {"conductivity_W_per_m_K": null}, "structure": {"cell": {"a": 6.643, "b": 7.032, "c": 7.62, "alpha": 73.5, "beta": 89.24, "gamma": 75.84}, "sites": [["Bi", "2i", 0.2611, 0.543, 0.3678], ["Bi", "2i", 0.2647, 0.4962, 0.8777], ["Bi", "2i", 0.4883, 0.009, 0.2557], ["Sb", "1a", 0, 0, 0], ["Sb", "1b", 0, 0, 0.5], ["O", "2i", 0.0942, 0.9279, 0.2687], ["O", "2i", 0.1118, 0.7026, 0.6189], ["O", "2i", 0.1141, 0.7017, 0.0355], ["O", "2i", 0.2738, 0.0576, 0.524], ["O", "2i", 0.2741, 0.0499, 0.9424], ["O", "2i", 0.4703, 0.3775, 0.1839], ["O", "2i", 0.4722, 0.3381, 0.6371]], "relaxed_in": "r²SCAN", "starting_structure": "a measured one from the Crystallography Open Database"}, "ground_state": {"method": "r²SCAN", "program": "dft", "energy_above_hull_meV_per_atom": 0, "magnetic_order": "none"}, "notes_on_the_results": {"notes": ["The conductivity isn't settled, since the fitted force constants give imaginary phonons, among them one of 2i cm⁻¹ at q = (0, 1/2, 0) (in the Brillouin zone of P-1), with 63% of its kinetic energy on Bi (30% on Bi1 and 23% on Bi3), 21% on Sb (11% on Sb2 and 11% on Sb1) and 15% on O, which may be the fit's error or a real instability.", "With the imaginary modes simply left out, phono3py gives 1.2 W/(m K) at 600 K, as a mean over directions, with principal values from 0.86 to 1.6. That is by relaxation times and tunnelling, and without four-phonon scattering. It may be far off, and counts as no value. In our test in DFT, five real crystals with modes of up to 110i cm⁻¹ came out at 0.3 to 1.9 times their measured conductivities.", "Its harmonic spectrum, by frozen waves, leaves it unsettled whether any mode is imaginary. The lowest came out at 6i cm⁻¹ at q = (0, 1/2, 0).", "The remaining notes are on the crystal's structure and ground state.", "Without spin–orbit coupling, a wide gap in r²SCAN of an oxide of Bi is typically within about 10% of the measured edge of absorption."]}, "run_times": {"this_property": ["Drawing of randomly displaced supercells: 4 s on 4 vCPUs (Intel Xeon).", "r²SCAN single point, 14 runs: from 18 s (66 atoms, 2 k-points) to 39 s (88 atoms, 2 k-points) on 4 vCPUs (AMD EPYC), summing to 7.4 min.", "r²SCAN single point, 132 runs: from 9 s (66 atoms, 4 k-points) to 43 s (110 atoms, 2×2×2 k-mesh) on 16 vCPUs (AMD EPYC), summing to 42 min.", "r²SCAN DFPT permittivity and Born charges with their ground state (22 atoms, 48 k-points, further k-points of its own for the field's response): 4 s on one H100 GPU.", "phono3py, harmonic phonons, after a fit of force constants to given forces (22 atoms, 343 q-points): 9.6 min on 16 vCPUs (AMD EPYC).", "phono3py, phonon Boltzmann transport by relaxation times with three-phonon scattering, after a fit of force constants to given forces (22 atoms, 343 q-points): 14 min on 16 vCPUs (AMD EPYC).", "Together these used 18 vCPU-hours and 4 s of an H100."]}}